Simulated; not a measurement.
{"material": "A free film of cubic (fluorite, Fm-3m) CeO2 with (111) faces, 6 layers of cations thick, at its crystal's own lattice, bare", "series": ["A free film of cubic (fluorite, Fm-3m) CeO2 with (111) faces, at its crystal's own lattice, bare. What changes is the thickness.", "A free film of cubic (fluorite, Fm-3m) CeO2 with (111) faces, 6 layers of cations thick, at its crystal's own lattice, bare. What changes is the cell, in which a larger one allows more reconstructions."], "method": "Plane-wave PAW DFT in VASP 6.6.1, with static nuclei and a 600 eV cutoff, on a neutral periodic film of Ce24O48 with 14 Å of vacuum and a dipole correction. It was cut from the crystal's r²SCAN+rVV10 structure (indexed on a cell of 5.427, 5.427 and 5.427 Å at 90.0°, 90.0° and 90.0°), with a face of 7.675 × 7.675 Å at 60.0°. Energies are on a 1×2 k-mesh that is shifted off Γ. Levels are on a 2×2 one with Γ, which can miss a band's edge, and so are HSE06's energies, as differences from r²SCAN+rVV10's. One-shot HSE06 is HSE06's energy and levels on r²SCAN+rVV10's orbitals, without self-consistency. There is no vibrational energy, substrate or electrode. The learned potential PET-MAD, with an electrostatic term of ours, relaxed 242 arrangements of a face on 1 cut between the layers of cations, with the inside held, and then 10 whole films. With its steps, r²SCAN+rVV10 relaxed 1 structure. No larger cell was searched, and no other phase unless the film fell into it. Every atom was free, with no symmetry. The other functionals' values are single points on that structure and on its crystal's. By our own marks, a film keeps its phase if at most a twentieth of its middle layers' bonds break, as few are new, and as vectors they lie within 0.35 Å of the crystal's on average. A bond that moves by over 1.2 Å counts as broken.", "known_errors": ["r²SCAN+rVV10's bare surface energies, as means over Wulff shapes, against 17 measured on oxides, nearly all by calorimetry on powders: 28% off on average (our mark is 25%), and 7 are too large in size; the changes between them are 79% off (mark 50%), and 37 of 49 go the right way. This missed our marks. The measurements disagree too: monoclinic ZrO2 has 3.45 J/m² by its heat of solution (Radha et al., 2009), and 1.93 by that of adsorbing water (Drazin and Castro, 2015).", "r²SCAN+rVV10's shifts of the outer atoms, against 18 from diffraction on TiO2, Al2O3, MgO and ZnO: 64% off on average (our mark is 40%), and 12 are too large in size; 16 of 18 have the right sign. This missed our marks.", "The crystals' ionisation energies in HSE06, one-shot or self-consistent, against 9 from photoemission on oxides and GaN: 7% off on average (our mark is 10%), and 3 are too large in size; the changes between them are 71% off (mark 50%), and 24 of 27 go the right way. This missed our marks.", "A search with twice the effort, from another seed, found a lower form, by over 0.02 J/m², in 0 of 40 bare films that keep their phase. The largest gain was 0.00 J/m², or 0% of their mean surface energy.", "The records give the forms so found, but a film with no such start may have missed as much.", "In PBEsol, Quantum ESPRESSO's energies for each area differ from VASP's by 1.1% on average, in 82 of our bare films.", "On average over the 20 of our bare CeO2 films that had both, one-shot HSE06 differs from self-consistent HSE06 by 1.1% in the energy for each area, -0.05 eV (-0.7%) in the ionisation energy and +1.02 eV (+32.1%) in the gap."], "thickness_at_the_crystal's_density_nm": 1.88, "r²SCAN+rVV10_phase": "Of the 96 bonds that its middle has as cut, it has broken 0, and it has made 0 new. As vectors they lie 0.00 Å from the crystal's. The coordination there is 8.0. So it keeps its phase.", "energies": {"about": "The film's energy over that of its crystal, for the area of its two faces, so it's their mean.", "surface_energy_J_per_m2": {"r²SCAN+rVV10": 1.056, "r²SCAN": 0.843, "PBEsol": 0.827, "LDA": 1.019, "one-shot HSE06": 0.804, "spread_as_percent_of_the_main_value": 24}, "the_compound's_usual_phase": "cubic (fluorite, Fm-3m)", "the_film's_energy_over_that_phase's_crystal_meV_per_cation": {"r²SCAN+rVV10": 280.1, "r²SCAN": 223.6, "PBEsol": 219.3, "LDA": 270.4, "one-shot HSE06": 213.2}}, "r²SCAN+rVV10_stress": {"about": "The film's stress beyond its crystal's, as the mean of its two faces. It's positive where a face would shrink, and x is along the cell's first axis.", "surface_stress_N_per_m": {"xx": 3.57, "yy": 3.55, "xy": 0.0}}, "levels_eV": {"the_top's_vacuum_over_the_bottom's": {"r²SCAN+rVV10": 0.0, "r²SCAN": 0.0, "PBEsol": 0.0, "LDA": 0.0}, "about_the_edges": "Against the vacuum beside each face. The film's own edges are its last filled and first empty levels, wherever in the film they lie. The crystal's edges are those of the bulk, placed by the mean potential at the middle layers' cations, so they leave out surface states and confinement.", "the_film's_own_edges": {"r²SCAN+rVV10": {"top": {"ionisation_energy": 6.61, "electron_affinity": 4.48}, "bottom": {"ionisation_energy": 6.61, "electron_affinity": 4.48}, "gap": 2.14}, "one-shot HSE06": {"top": {"ionisation_energy": 7.17, "electron_affinity": 2.76}, "bottom": {"ionisation_energy": 7.17, "electron_affinity": 2.76}, "gap": 4.41}}, "the_crystal's_edges": {"r²SCAN+rVV10": {"top": {"ionisation_energy": 6.67, "electron_affinity": 4.49}, "bottom": {"ionisation_energy": 6.67, "electron_affinity": 4.49}, "gap": 2.18}, "one-shot HSE06": {"top": {"ionisation_energy": 7.22, "electron_affinity": 2.78}, "bottom": {"ionisation_energy": 7.22, "electron_affinity": 2.78}, "gap": 4.44}}}, "r²SCAN+rVV10_structure": {"about": "Coordinations are Hoppe's effective ones, with their weighted bond lengths. An anion's charge is Bader's, with its hydrogens'. A face's anions are those down to 1.2 Å under its outer layer of cations.", "space_group_within_0.05_A": "P-3m1", "its_cut_leaves_two_like_faces": true, "the_crystal": {"coordination": 8.0, "bond_A": 2.35, "bader_charge_e": 2.39, "anions": ["8 O on 4 cations at 2.35 Å, -1.19 e"]}, "layers_of_cations_from_the_top": {"coordination": [7.0, 8.0, 8.0, 8.0, 8.0, 7.0], "bond_A": [2.342, 2.348, 2.35, 2.35, 2.348, 2.342], "bader_charge_e": [2.37, 2.39, 2.39, 2.39, 2.39, 2.37]}, "spacings_between_them_A": [3.111, 3.135, 3.133, 3.135, 3.111], "their_changes_from_the_crystal's_percent": [-0.7, 0.1, 0.0, 0.1, -0.7], "each_face's_anions_and_any_foreign_ones_inside": {"top": ["4 O on 3 cations at 2.34 Å, -1.19 e", "4 O on 4 cations at 2.34 Å, -1.18 e"], "bottom": ["4 O on 3 cations at 2.34 Å, -1.19 e", "4 O on 4 cations at 2.34 Å, -1.18 e"]}, "cell_A": [[7.675, 0.0, 0.0], [3.837, 6.646, 0.0], [0.0, 0.0, 31.1]], "fractional_positions": {"O": "0.1674 0.1671 0.7756; 0.6675 0.6671 0.7756; 0.1674 0.6672 0.7756; 0.6674 0.1671 0.7756; 0.8341 0.8338 0.7258; 0.3340 0.3338 0.7258; 0.3341 0.8338 0.7258; 0.8341 0.3338 0.7258; 0.5007 0.5006 0.6768; 0.0007 0.0006 0.6768; 0.5007 0.0006 0.6768; 0.0007 0.5006 0.6768; 0.1673 0.1673 0.6260; 0.6673 0.6673 0.6260; 0.6673 0.1673 0.6260; 0.1673 0.6673 0.6260; 0.8339 0.8341 0.5755; 0.3339 0.3341 0.5755; 0.8339 0.3341 0.5755; 0.3339 0.8341 0.5755; 0.0006 0.0009 0.5252; 0.5006 0.5009 0.5252; 0.5006 0.0009 0.5252; 0.0006 0.5009 0.5252; 0.6672 0.6676 0.4748; 0.1672 0.1676 0.4748; 0.1672 0.6676 0.4748; 0.6672 0.1676 0.4748; 0.3338 0.3344 0.4245; 0.8338 0.8344 0.4245; 0.8338 0.3344 0.4245; 0.3338 0.8343 0.4245; 0.5005 0.5011 0.3740; 0.0005 0.0011 0.3740; 0.5005 0.0011 0.3740; 0.0005 0.5011 0.3740; 0.1671 0.6678 0.3232; 0.6671 0.6678 0.3232; 0.1671 0.1678 0.3232; 0.6671 0.1677 0.3232; 0.8337 0.3345 0.2742; 0.3338 0.3345 0.2742; 0.8338 0.8345 0.2742; 0.3337 0.8346 0.2742; 0.5005 0.0012 0.2244; 0.0003 0.0012 0.2244; 0.0005 0.5011 0.2244; 0.5004 0.5013 0.2244", "Ce": "0.5008 0.5004 0.7512; 0.0009 0.0003 0.7512; 0.0008 0.5004 0.7512; 0.5009 0.0004 0.7512; 0.3340 0.3340 0.6512; 0.3340 0.8339 0.6512; 0.8340 0.3339 0.6512; 0.8340 0.8339 0.6512; 0.6672 0.6675 0.5504; 0.6672 0.1675 0.5504; 0.1672 0.6675 0.5504; 0.1672 0.1675 0.5504; 0.0005 0.0010 0.4496; 0.0005 0.5010 0.4496; 0.5005 0.0010 0.4496; 0.5005 0.5010 0.4496; 0.3338 0.3344 0.3488; 0.3338 0.8345 0.3488; 0.8338 0.3344 0.3488; 0.8338 0.8344 0.3488; 0.1671 0.6679 0.2488; 0.6670 0.6680 0.2488; 0.1670 0.1681 0.2488; 0.6671 0.1678 0.2488"}}, "run_times": ["a crystal's r²SCAN+rVV10 relaxation in VASP, with steps from PET-MAD (12 atoms): 352 s on 16 vCPUs (AMD EPYC).", "a search of the faces with the learned potential PET-MAD, 2 runs (72 atoms): 351 to 503 s each on 16 vCPUs (AMD EPYC, Intel Xeon).", "a film's r²SCAN+rVV10 relaxation in VASP, with steps from PET-MAD (72 atoms): 1,569 s on 16 vCPUs (AMD EPYC).", "a film's single points in VASP, in r²SCAN+rVV10, r²SCAN, PBEsol and the LDA, with Bader's charges by critic2 (72 atoms): 2,853 s on 16 vCPUs (AMD EPYC).", "a film's one-shot HSE06 single point in VASP, after one in r²SCAN+rVV10 (72 atoms): 1,511 s on 32 vCPUs (AMD EPYC).", "a crystal's single points in VASP, in r²SCAN+rVV10, r²SCAN, PBEsol and the LDA, with Bader's charges by critic2 (12 atoms): 293 s on 8 vCPUs (AMD EPYC).", "a crystal's one-shot HSE06 single point in VASP, after one in r²SCAN+rVV10, 2 runs (12 atoms): 158 to 284 s each on 8 vCPUs (AMD EPYC).", "a crystal's single points in VASP, in r²SCAN+rVV10, r²SCAN, PBEsol and the LDA, with Bader's charges by critic2 (12 atoms): 230 s on 16 vCPUs (AMD EPYC)."]}